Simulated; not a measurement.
{"formula": "CsYGeS4", "space_group": "P2_1/m", "property": "band gap", "method": {"name": "HSE06, without phonons or spin–orbit coupling, but for the values that name the coupling", "program": "dft", "known_error": "In our tests on 150 semiconductors to which it gave 1 to 4 eV, HSE06 missed the measured gap by 0.3 eV on average, and was up to about 1 eV too narrow in ionic ones."}, "notes": ["Coordinates of k are in the reciprocal axes of the conventional cell."], "caution": "The crystal's structure or ground state is in some doubt; see the notes after the results.", "structure": {"cell": {"a": 6.408, "b": 6.709, "c": 9.329, "beta": 109.15}, "sites": [["Cs", "2e", 0.2446, 0.25, 0.4416], ["Y", "2e", 0.2736, 0.25, 0.9521], ["Ge", "2e", 0.7181, 0.25, 0.8357], ["S", "2e", 0.9151, 0.25, 0.6841], ["S", "2e", 0.9375, 0.25, 0.0725], ["S", "4f", 0.486, 0.505, 0.8031]], "relaxed_in": "r²SCAN+rVV10", "starting_structure": "a calculated one from the Alexandria database"}, "values": {"band_gap_eV": 3.17, "gap_type": "indirect", "valence_top_at": "Γ", "conduction_bottom_at": "zone-boundary point k = (0.5, 0, 0)", "least_direct_gap_eV": 3.29, "least_direct_gap_at": "Γ", "band_gap_with_spin_orbit_eV": 3.17}, "ground_state": {"method": "r²SCAN+rVV10", "program": "dft", "energy_above_hull_meV_per_atom": 10, "band_gap_eV": 2.53, "magnetic_order": "none"}, "notes_on_the_results": {"notes": ["Spin–orbit coupling doesn't change the gap in r²SCAN on this structure, and so is taken not to change HSE06's.", "The remaining notes are on the crystal's structure and ground state.", "The crystal lies 10 meV per atom above another structure of this formula, one built by analogy with a form of CsSmGeS₄, in space group P2_12_12_1."]}, "run_times": {"this_property": ["HSE06 single point with band energies (14 atoms, 24 k-points, bands at 5 k-points): 37 s on 16 vCPUs (Intel Xeon).", "r²SCAN single point, 2 runs (14 atoms): 13 s (24 k-points) and 35 s (96 k-points) on 4 vCPUs (Intel Xeon).", "r²SCAN single point with band energies, 2 runs (14 atoms, 24 k-points): 12 s (bands at 38 k-points) and 14 s (bands at 84 k-points) on 16 vCPUs (Intel Xeon).", "r²SCAN single point with band energies, 2 runs (14 atoms, 24 k-points, bands at 10 k-points): 16 to 19 s each on 4 vCPUs (Intel Xeon).", "r²SCAN+SOC single point with band energies (14 atoms, 24 k-points, with a search for the band edges over many further k-points): 30 s on 16 vCPUs (Intel Xeon).", "Together these used 30 vCPU-minutes.", "Of these, the runs added for a study of the band edges with spin–orbit coupling (methods run: r²SCAN, r²SCAN+SOC) used 20 vCPU-minutes.", "A calculation may also rest on runs that weren't added for it."]}}